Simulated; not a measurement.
{"formula": "SrAg7Al5", "space_group": "Imm2", "property": "relaxed structure and formation energy", "method": {"name": "r²SCAN", "program": "dft", "known_error": "On alloys and other crystals with few anions or none in our tests, it missed measured formation enthalpies by 0.05 eV per atom and volumes by 1.5% on average. Its competing phases and elements may have used any of our builds. Put on one zero, their energies agreed within 0.13 meV per atom in nine of ten, but about one magnetic run in fifty ended in another state."}, "notes": ["A learned potential took the relaxation's first steps, and DFT finished it. No distortion of lower symmetry was looked for, except any that an order of spins or orbitals brings, so the crystal may be unstable against one.", "The hull is built from a list of measured and predicted phases of these elements, in the same method. Most of those were relaxed by a learned potential and then loosely by DFT, which in a few left the potential's cell as it was.", "In our tests the cohesive energies of 22 transition metals missed by 0.4 eV per atom on average, and a compound carries its elements' errors in proportion.", "The states at the Fermi level are averaged over about 0.1 eV.", "A label such as Ag1 counts that element's sites, in the structure's order.", "The formation energy is relative to fcc Sr (ferromagnetic in r²SCAN, unlike the real metal; the moments lower that metal by about 8 meV per Sr atom), fcc Ag and fcc Al.", "Our list of phases has no other structure of this formula, so none was compared."], "values": {"formation_energy_eV_per_atom": -0.167, "energy_above_hull_meV_per_atom": 5, "cohesive_energy_eV_per_atom": 3.23, "band_gap_eV": 0.0, "states_at_fermi_level_per_eV_per_atom": 0.28, "unenhanced_sommerfeld_coefficient_mJ_per_K2_per_mol_of_atoms": 0.66, "density_g_per_cm3": 6.91, "volume_Å3_per_atom": 18.07, "magnetic_order": "none", "dimensions_of_bonding": 3, "is_polar": true, "nearest_neighbours_Å": {"Al–Al": 2.68, "Ag–Al": 2.69, "Sr–Ag": 3.14}, "neighbours": {"Sr": "10 Ag at 3.14 to 3.40 Å and 10 Al (2 at 3.45, 4 at 3.52 and 4 at 3.60 Å)", "Ag1": "6 Al (4 at 2.84 and 2 at 2.88 Å), 7 Ag (1 at 2.90, 2 at 3.12 and 4 at 3.40 Å) and 1 Sr at 3.14 Å", "Ag2": "4 Al at 2.85 Å, 9 Ag (5 at 2.90 to 3.01 and 4 at 3.37 Å) and 1 Sr at 3.23 Å", "Ag3": "4 Al at 2.69 Å, 6 Ag (2 at 2.93, 2 at 2.94 and 2 at 2.95 Å) and 2 Sr at 3.40 Å [distorted icosahedron]", "Ag4": "5 Al (2 at 2.69, 2 at 2.72 and 1 at 2.88 Å), 5 Ag at 2.93 to 3.12 Å and 2 Sr at 3.36 Å [distorted icosahedron]", "Ag5": "5 Al (2 at 2.80 and 3 at 2.86 Å), 8 Ag (4 at 2.88 to 2.98 and 4 at 3.37 to 3.40 Å) and 1 Sr at 3.25 Å", "Al1": "4 Al at 2.74 Å, 6 Ag (2 at 2.86 and 4 at 2.88 Å) and 2 Sr at 3.45 Å [distorted icosahedron]", "Al2": "3 Al (1 at 2.68, 1 at 2.72 and 1 at 2.74 Å), 7 Ag at 2.69 to 2.86 Å and 2 Sr at 3.52 and 3.60 Å [icosahedron]"}, "lowest_mixture_of_other_formulas": [{"formula": "Ag3Al", "space_group": "R3", "share_of_atoms": 0.462, "formation_energy_eV_per_atom": -0.064, "structure_is_from": "the Materials Project"}, {"formula": "SrAg2Al3", "space_group": "P6/mmm", "share_of_atoms": 0.462, "formation_energy_eV_per_atom": -0.302, "structure_is_from": "Alexandria"}, {"formula": "AgAl", "space_group": "Pmmn", "share_of_atoms": 0.077, "formation_energy_eV_per_atom": -0.043, "structure_is_from": "Alexandria"}], "energy_above_that_mixture_meV_per_atom": 5}, "structure": {"cell": {"a": 5.398, "b": 9.384, "c": 9.273}, "sites": [["Sr", "2a", 0, 0, 0], ["Ag", "2a", 0, 0, 0.3389], ["Ag", "2a", 0, 0, 0.6512], ["Ag", "2b", 0, 0.5, 0.2763], ["Ag", "4d", 0, 0.2873, 0.5075], ["Ag", "4d", 0, 0.3464, 0.9984], ["Al", "2b", 0, 0.5, 0.7315], ["Al", "8e", 0.2485, 0.2531, 0.2541]], "relaxed_in": "r²SCAN", "before_relaxation": {"source": "a calculated one from the Alexandria database", "space_group": "Imm2", "cell": {"a": 5.451, "b": 9.454, "c": 9.367}, "sites": [["Sr", "2a", 0, 0, 0], ["Ag", "2a", 0, 0, 0.3373], ["Ag", "2a", 0, 0, 0.6518], ["Ag", "2b", 0, 0.5, 0.2768], ["Ag", "4d", 0, 0.2893, 0.5086], ["Ag", "4d", 0, 0.3462, 0.9978], ["Al", "2b", 0, 0.5, 0.7303], ["Al", "8e", 0.2482, 0.2525, 0.2547]]}}, "notes_on_the_results": {"notes": ["The relaxed crystal is itself among the listed phases, one from Alexandria.", "No lower state came from starting with parallel spins."]}, "run_times": {"relaxation_and_ground_state": ["The learned potential PET-MAD, first guess at the structure, which DFT may not use (13 atoms): 9 s on 4 vCPUs (AMD EPYC).", "r²SCAN single point, 4 runs (13 atoms): from 21 s (160 k-points, light settings) to 41 s (160 k-points, spin-polarised, light settings) on 4 vCPUs (AMD EPYC), summing to 1.9 min.", "r²SCAN single point (13 atoms, 384 k-points): 15 s on 16 vCPUs (AMD EPYC).", "r²SCAN relaxation (13 atoms, 160 k-points, 5 steps): 20 s on 16 vCPUs (AMD EPYC).", "r²SCAN single point with band energies (13 atoms, 180 k-points, bands at 145 k-points): 24 s on 16 vCPUs (AMD EPYC).", "Together these used 24 vCPU-minutes."]}}